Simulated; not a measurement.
{"material": "perovskite SrTiO₃ with 4 Ca for Sr in 8 formula units, with its cations in a quasi-random order, as a (001) film at +3% biaxial strain", "wanted": "its permittivity, soft modes and gap, as a capacitor's dielectric", "series": ["perovskite SrTiO₃ with 4 M for Sr in 8 formula units, with its cations in a quasi-random order, as a (001) film at +3% biaxial strain: M changes", "perovskite SrTiO₃ with 4 Ca for Sr in 8 formula units, with its cations in a quasi-random order, as a (001) film under biaxial strain: the strain changes"], "method": "Plane-wave PAW DFT in VASP 6.6.1 (a patched build, r10), at 0 K and without spin, in a neutral periodic cell, Sr₄Ca₄Ti₈O₂₄. It has a cutoff of 600 eV, mostly the GW potentials, a correction for Pulay stress, and 8 k-points, moved a quarter of a step off Γ. Its cations' order is the one in that cell whose pair correlations are nearest to a random alloy's. The learned potential PET-MAD searched for distortions from 33 shaken starts, and PBEsol relaxed its lowest 2 minima and went on from the lowest. As the cell repeats, its added Ca atoms form an endless network of sites under 4 Å apart. Each functional relaxed the atoms and the lattice itself, and went on downhill wherever a vibration at Γ was unstable, alone or with a strain, whose stiffness was taken from the learned potential. So only distortions with this cell's period were tried. The film is a bulk cell with no surfaces, which can stretch and shear out of its plane. Its strain is counted from the stress-free cell's lattice in the same functional, made cubic at its own volume, and is positive in tension. Force constants are by central differences: along all 117 directions in PBEsol, and along the soft and polar ones (21 in r²SCAN+rVV10 and 18 in the LDA) in the others, with PBEsol's between the rest. Optical permittivities and Born charges are by perturbation theory, which VASP doesn't have for meta-GGAs. So each permittivity that is labelled r²SCAN+rVV10 has that functional's structure and forces, but PBEsol's optical part and Born charges on that structure. For fields of 1 MV/cm, the atoms are relaxed at fixed strain under the field's forces on their zero-field Born charges, with the symmetry that the field leaves. Gaps are on a finer mesh through Γ. A hybrid's is for the r²SCAN+rVV10 structure, as PBEsol's gap there plus the hybrid's change from it on a coarse mesh. The dielectric-dependent hybrid is PBE0 with its share of exact exchange set to 1 over PBEsol's mean optical permittivity there.", "definitions": "Permittivities are relative and at fixed strain, for one domain with classical ions at 0 K, and have no part from moving walls, hopping defects or carriers. a, b and c are the conventional axes of the ideal perovskite structure, as this cell deforms them. Where it shears them, values along a, b and c are along the three perpendicular directions that lie nearest to them. A mean is a third of the trace. A numerical range is for every force constant being 0.1 eV/Å² stiffer or softer, and a permittivity is given as over a value where a direction that carries a dipole is too flat to resolve. The permittivity between two fields is the change in electric displacement over the change in field, each applied to the relaxed cell. An axis's soft mode is the lowest transverse vibration that gives at least a tenth of the ions' permittivity along it, or else the one that gives most. Where several give about a tenth, a slight change in the forces can change which that is. Even with no strain, a film's plane can split equal vibrations, and so their share. A negative frequency is an imaginary one. A polar distortion is one that allows a polarisation which the ions on their ideal sites wouldn't, and may be only a dopant's off-centring. Shifts are from the nearest ideal sites, less the anions' mean shift. Their polarisation has no part from the electrons, and includes that of the atoms that move around a dopant or vacancy, which isn't ferroelectricity. Space groups hold within 0.012 Å, and coordinations are Hoppe's effective ones. A cell's framework is the bonds of the cations on Ti's sites, up to 1.3 times each one's mean length. The cell counts as its phase while it keeps most of the ideal framework's bonds, gains few others, and keeps roughly its shape, so it may be tilted, distorted, or rebuilt around a dopant.", "known_errors": ["Against measurements, where the first method is judged by marks that were set beforehand. In these checks alone, a cell with any polar distortion counts as having a 1/ε of 0, since none of the measured crystals is ferroelectric.", "1/ε of titanates and KTaO₃ at room temperature, in r²SCAN+rVV10, PBEsol and the LDA: 5 values are off by a mean 46%, 61% and 32%, or with signs −43%, −61% and −12% (mark 20%). That misses. Scored again afterwards, with each polar cell's own permittivity: 5 values are off by a mean 36%, 42% and 32%, or with signs −33%, −41% and −12%.", "1/ε of rutile, titanates and BaZrO₃ under 50 K, in r²SCAN+rVV10, PBEsol and the LDA: 6 values are off by a mean 32%, 49% and 31%, or with signs −27%, −49% and −2.7% (mark 20%). That misses.", "1/ε between undoped oxides or their axes, in r²SCAN+rVV10, PBEsol and the LDA: 20 changes are off by 23%, 24% and 26% of their mean size (mark 50%); the sign is right in 20, 20 and 20 of 20 (mark 80%). That passes. Scored again afterwards, with each polar cell's own permittivity: 20 changes are off by 24%, 26% and 26% of their mean size; the sign is right in 20, 19 and 20 of 20.", "1/ε with doping or alloying, in rutile, perovskites and MgO, where Al in rutile has only a sign, in r²SCAN+rVV10, PBEsol and the LDA: 7 changes are off by 132%, 122% and 136% of their mean size (mark 50%); the sign is right in 8, 5 and 7 of 10 (mark 80%). That misses. Scored again afterwards, with each polar cell's own permittivity: 7 changes are off by 62%, 72% and 63% of their mean size; the sign is right in 8, 6 and 7 of 10.", "Whether a crystal, alloy or strained film is ferroelectric when cold, in r²SCAN+rVV10, PBEsol and the LDA: it's right in 17, 15 and 17 of 19 (mark 80%). That passes.", "Anatase's soft mode under strain, with no measurement on strained rutile, in r²SCAN+rVV10, PBEsol and the LDA: 3 changes are off by 113%, 121% and 62% of their mean size (mark 50%); the sign is right in 3, 3 and 3 of 3 (mark 100%). That misses.", "SrTiO₃'s permittivity between ±1 MV/cm at room temperature, from a fit that is probably extrapolated, and which of two directions in rutile a field lowers more, in r²SCAN+rVV10, PBEsol and the LDA: 1 value is off by 39%, 54% and 17%, or with signs 39%, 54% and 17% (mark 30%); the sign is right in 1, 1 and 1 of 1 (mark 100%). That misses.", "Undoped oxides' soft modes at room temperature, in r²SCAN+rVV10, PBEsol and the LDA: 11 values are off by a mean 17%, 27% and 15%, or with signs −14%, −27% and −9% (mark 15%). That misses.", "Lattice constants from rutile to RuO₂, IrO₂ and SnO₂, in r²SCAN+rVV10, PBEsol and the LDA: 6 changes are off by 10%, 17% and 16% of their mean size (mark 20%); the sign is right in 6, 6 and 6 of 6 (mark 100%). That passes.", "Undoped oxides' lattice constants at room temperature, in r²SCAN+rVV10, PBEsol and the LDA: 12 values are off by a mean 0.2%, 0.3% and 1.2%, or with signs −0.2%, −0.3% and −1.2% (mark 0.5%). That passes.", "Undoped oxides' optical permittivity, which for the first method is PBEsol's on its structure, in r²SCAN+rVV10, PBEsol and the LDA: 7 values are off by a mean 15%, 16% and 15%, or with signs 15%, 16% and 15% (mark 10%). That misses.", "Undoped oxides' gaps, mostly optical ones, in HSE06, the dielectric-dependent hybrid, r²SCAN+rVV10, PBEsol and the LDA: 18 values are off by a mean 8%, 6%, 29%, 42% and 40%, or with signs −2.6%, 3.0%, −29%, −42% and −40% (mark 10%); 11 changes are off by 38%, 20%, 38%, 48% and 43% of their mean size (mark 50%); the sign is right in 10, 11, 10, 9 and 10 of 11 (mark 80%). That passes.", "Undoped SrTiO₃ is slightly ferroelectric here in r²SCAN+rVV10 and PBEsol, but not in the LDA, so a change that undoes this can raise its permittivity. The real crystal isn't polar even when cold, because of its ions' quantum motion, which is left out here.", "A ferroelectric cell's permittivity is that of one frozen domain. So a dopant or strain that makes it more polar can lower it here, and yet raise it at room temperature, by bringing the Curie point nearer. No such permittivity has a check against measurements.", "A finer k-mesh moved a soft mode's force constant by up to 0.1 eV/Å² in rutile, anatase and SrTiO₃, which is about 3% of a permittivity of 100, and 30% of one of 1,000. Equivalent axes can differ by as much. Four cases were repeated whole on finer meshes, which moved their gaps by under 1%.", "In the first 63 repeats in Quantum ESPRESSO, with other potentials, PBEsol's 1/ε differed by a median 3%. Soft crystals differed more: KTaO₃'s permittivity was about 330 here and 2,500 there, and BaO's 109 and 75.", "A doped cell is one arrangement, and not an average over them. So the arrangement, and the cell's shape, can decide the sign of a change, and of a trend with the share.", "The learned potential slightly favours polar forms. Of the first 135 cells that were searched again from another seed, two ended lower, by 1 and 4 meV per formula unit. "], "doubts": ["Some of these results are doubtful; see the notes after them."], "static_permittivity_along_a_b_c": {"r²SCAN+rVV10": [28.7, 54.4], "PBEsol": [29.3, 47.5], "LDA": [30.0, 59.3]}, "principal_static_permittivities": {"r²SCAN+rVV10": [24.6, 58.5], "PBEsol": [24.8, 52.0], "LDA": [26.6, 62.7]}, "optical_permittivity_along_a_b_c": {"PBEsol on the r²SCAN+rVV10 structure": [5.18, 5.4, 5.77], "PBEsol": [5.16, 5.34, 5.72], "LDA": [5.3, 5.52, 5.85]}, "normal to the film": {"static_permittivity's_numerical_range": {"r²SCAN+rVV10": [46.0, 48.0], "PBEsol": [46.0, 48.2], "LDA": [44.7, 46.8]}, "permittivity_between_fields_of_±1_MV_per_cm": {"r²SCAN+rVV10": 46.8, "LDA": 45.8}, "polarisation_gained_in_each_field_uC_per_cm2": {"r²SCAN+rVV10": [4.06, 4.06], "PBEsol": [4.08, 4.08], "LDA": [3.97, 3.97]}, "energy_stored_in_each_field_J_per_cm3": {"r²SCAN+rVV10": [2.02, 2.02], "PBEsol": [2.04, 2.04], "LDA": [1.98, 1.98]}}, "soft_mode_along_a_b_c_per_cm": {"r²SCAN+rVV10": [169, 72, 253], "PBEsol": [156, 71, 106], "LDA": [163, 70, 105]}, "its_share_of_the_ions'_permittivity": {"r²SCAN+rVV10": [0.13, 0.36, 0.21], "PBEsol": [0.14, 0.3, 0.12], "LDA": [0.12, 0.39, 0.15]}, "the_cell's_lowest_and_highest_optical_vibration_per_cm": {"PBEsol": [55, 800]}, "gap_eV": {"r²SCAN+rVV10": 2.86, "PBEsol": 2.52, "LDA": 2.4, "HSE06": 4.02, "dielectric-dependent hybrid": 4.15}, "dielectric-dependent_hybrid's_share_of_exact_exchange": 0.183, "space_group": {"r²SCAN+rVV10": "Pm, with a polar distortion", "PBEsol": "Pm, with a polar distortion", "LDA": "Pm, with a polar distortion"}, "a_b_c_A": {"r²SCAN+rVV10": [3.984, 3.984, 3.77], "PBEsol": [3.979, 3.979, 3.764], "LDA": [3.937, 3.937, 3.728]}, "angles_deg": {"r²SCAN+rVV10": [90.0, 90.0, 90.0], "PBEsol": [90.0, 90.0, 90.0], "LDA": [90.0, 90.0, 90.0]}, "volume_per_formula_unit_A3": {"r²SCAN+rVV10": 59.82, "PBEsol": 59.58, "LDA": 57.79}, "mean_polar_shift_of_Ti_along_a_b_c_A": {"r²SCAN+rVV10": [-0.197, 0.131, 0.0], "PBEsol": [-0.201, 0.143, 0.0], "LDA": [-0.189, 0.12, 0.0]}, "mean_angle_at_the_anions_that_join_octahedra_deg": {"r²SCAN+rVV10": 159.5, "PBEsol": 158.6, "LDA": 158.8}, "as_a_film": {"normal_along_a_b_c": [0.0, 0.0, 1.0], "mean_stress_in_the_plane_GPa": {"r²SCAN+rVV10": 5.1, "PBEsol": 4.6, "LDA": 5.9}, "energy_over_the_stress-free_cell_meV_per_formula_unit": {"r²SCAN+rVV10": 60.8, "PBEsol": 53.4, "LDA": 65.6}}, "what_explains_them_in_r²SCAN+rVV10": {"by_element": {"Sr": {"mean_bond_A": 2.695, "shortest_bond_A": 2.469, "coordination": 10.1, "largest_shift_A": 0.25, "mean_PBEsol_born_charge_along_a_b_c_e": [2.67, 2.59, 2.44]}, "Ca": {"mean_bond_A": 2.503, "shortest_bond_A": 2.339, "coordination": 7.8, "largest_shift_A": 0.59, "mean_PBEsol_born_charge_along_a_b_c_e": [2.5, 2.58, 2.53]}, "Ti": {"mean_bond_A": 1.918, "shortest_bond_A": 1.802, "coordination": 4.9, "largest_shift_A": 0.29, "mean_PBEsol_born_charge_along_a_b_c_e": [5.25, 5.63, 6.58]}, "O": {"largest_shift_A": 0.43, "mean_PBEsol_born_charge_along_a_b_c_e": [-2.61, -2.74, -3.02]}}, "framework's_bonds": {"ideal": 48, "lost": 0, "new": 0}, "valence_edge": {"over_the_mean_potential_at_the_oxygen_cores_eV": 122.17, "elements'_shares": {"O": 0.98}}, "conduction_edge": {"over_the_mean_potential_at_the_oxygen_cores_eV": 125.03, "elements'_shares": {"Ti": 0.9, "O": 0.08}}}, "changes": {"from": "perovskite SrTiO₃ with 4 Ca for Sr in 8 formula units, with its cations in a quasi-random order, as a (001) film at 0% biaxial strain", "1000 over the static permittivity normal to the film": {"r²SCAN+rVV10": 15.4, "PBEsol": 15.4, "LDA": 14.2, "methods_agree_on_the_sign": "yes"}, "1000 over the mean static permittivity": {"r²SCAN+rVV10": 20.4, "PBEsol": 17.4, "LDA": 16.9, "methods_agree_on_the_sign": "yes"}, "the permittivity between fields of ±1 MV/cm normal to the film": {"r²SCAN+rVV10": -97.2, "PBEsol": -98.9, "LDA": -74.2, "methods_agree_on_the_sign": "yes"}, "the gap, in eV": {"r²SCAN+rVV10": 0.41, "PBEsol": 0.41, "LDA": 0.32, "HSE06": 0.43, "dielectric-dependent hybrid": 0.58, "methods_agree_on_the_sign": "yes"}}, "r²SCAN+rVV10_structure": {"cell_A": [[7.967, 0.0, 0.0], [0.0, 7.967, 0.0], [0.0, 0.0, 7.539]], "fractional_positions": {"Sr": "0.9978 0.0223 0.0000; 0.9978 0.0024 0.5000; 0.9922 0.4999 0.5000; 0.4928 0.0015 0.0000", "Ca": "0.9366 0.4993 0.0000; 0.4401 0.0003 0.5000; 0.4943 0.5052 0.0000; 0.4959 0.5383 0.5000", "Ti": "0.2453 0.2702 0.2473; 0.2453 0.2702 0.7527; 0.2350 0.7513 0.2420; 0.2350 0.7513 0.7580; 0.7274 0.2548 0.2589; 0.7274 0.2548 0.7411; 0.7370 0.7645 0.2543; 0.7370 0.7645 0.7457", "O": "0.3037 0.2557 0.0000; 0.0167 0.2849 0.2144; 0.2314 0.9888 0.2379; 0.2278 0.2307 0.5000; 0.0167 0.2849 0.7856; 0.2314 0.9888 0.7621; 0.3078 0.7320 0.0000; 0.0106 0.7124 0.2118; 0.2988 0.4961 0.2656; 0.2283 0.7494 0.5000; 0.0106 0.7124 0.7882; 0.2988 0.4961 0.7344; 0.7275 0.2570 0.0000; 0.5073 0.2099 0.2865; 0.7816 0.9937 0.2378; 0.7990 0.2401 0.5000; 0.5073 0.2099 0.7135; 0.7816 0.9937 0.7622; 0.7186 0.7253 0.0000; 0.5115 0.7791 0.2932; 0.7185 0.4917 0.2631; 0.7976 0.7458 0.5000; 0.5115 0.7791 0.7068; 0.7185 0.4917 0.7369"}}, "notes_on_the_results": {"doubts": ["The dopants have one of several orientations to the film, the same at every strain. In the stress-free cell, PBEsol's permittivity is 127 normal to this plane, and 36.5 to 355 over the planes that are equivalent without dopants or distortions.", "In r²SCAN+rVV10, PBEsol and the LDA the cell is polar, so its permittivity may be a frozen ferroelectric's, and far from that at room temperature."]}, "run_times": ["a search with the learned potential PET-MAD, 2 runs (40 atoms): 148 to 196 s each on 16 vCPUs (AMD EPYC, Intel Xeon).", "PBEsol relaxation in VASP, 8 runs (40 atoms): 256 to 1,222 s each on 32 vCPUs (AMD EPYC, Intel Xeon).", "PBEsol forces on displaced atoms in VASP, 13 runs (40 atoms): 858 to 4,183 s each on 32 vCPUs (AMD EPYC, Intel Xeon).", "r²SCAN+rVV10 relaxation in VASP, 2 runs (40 atoms): 1,274 to 1,797 s each on 32 vCPUs (AMD EPYC).", "PBEsol permittivity and Born charges by perturbation theory in VASP, 3 runs (40 atoms): 1,527 to 2,744 s each on 32 vCPUs (AMD EPYC).", "r²SCAN+rVV10 forces on displaced atoms in VASP, 12 runs (40 atoms): 719 to 1,594 s each on 32 vCPUs (AMD EPYC, Intel Xeon).", "r²SCAN+rVV10 relaxation under constant forces in VASP (40 atoms): 1,471 s on 32 vCPUs (AMD EPYC).", "r²SCAN+rVV10 levels on a fine mesh in VASP (40 atoms): 984 s on 32 vCPUs (AMD EPYC).", "PBEsol relaxation under constant forces in VASP (40 atoms): 401 s on 32 vCPUs (AMD EPYC).", "PBEsol levels on a fine mesh in VASP, 3 runs (40 atoms): 383 to 678 s each on 32 vCPUs (AMD EPYC, Intel Xeon).", "LDA relaxation in VASP, 2 runs (40 atoms): 394 to 902 s each on 32 vCPUs (AMD EPYC).", "LDA forces on displaced atoms in VASP, 5 runs (40 atoms): 241 to 1,967 s each on 32 vCPUs (AMD EPYC).", "LDA permittivity and Born charges by perturbation theory in VASP (40 atoms): 1,686 s on 32 vCPUs (AMD EPYC).", "LDA relaxation under constant forces in VASP (40 atoms): 387 s on 32 vCPUs (AMD EPYC).", "LDA levels on a fine mesh in VASP (40 atoms): 479 s on 32 vCPUs (AMD EPYC).", "HSE06 single point in VASP, 2 runs (40 atoms): 1,207 to 1,795 s each on 32 vCPUs (AMD EPYC, Intel Xeon).", "dielectric-dependent hybrid single point in VASP (40 atoms): 763 s on 32 vCPUs (AMD EPYC)."]}